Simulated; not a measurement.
{"material": "amorphous Zr₀.₆Sn₀.₄O₂ on GaN", "family": "amorphous insulators on GaN and silicon carbide", "design": {"channel": "GaN", "host": "Zr", "guest": "Sn", "share": 0.4, "nitrogen": 0}, "what": "one periodic stack of amorphous Zr₀.₆Sn₀.₄O₂ and GaN(0001), with two interfaces", "formula": "Ga120Sn14Zr21H18N120O79", "method": "Quenched from the melt with the learned potential PET-MAD, and partly relaxed in r²SCAN with the channel's inner planes held. The barriers use this stack's line-up, HSE06 edges for the channel, and dielectric-dependent PBE0 edges for the vibrating glass. The channel is two mirrored halves, whose backs are capped with hydrogen and face each other across a gap.", "check_against_measurements": {"summary": "Barriers for holes were compared with 18 photoemission values from three groups, mostly of simple oxides on GaN. A change of insulator within one group's values was 0.63 eV off, against 1.03 eV for predicting no change, but among the metal oxides alone it was hardly better than predicting no change. Barriers for electrons failed the same check (1.6 eV off, no better than no change), and oxynitrides, the interface's own dipole and the other properties are unchecked.", "properties": {"barrier for holes": {"bar": "missed, with an error in a change of 0.63 eV, where 0.5 was allowed and predicting no change gives 1.03", "least_change_taken_as_resolved": "0.65 eV"}}, "failed": {"barrier for electrons": "an error in a change of 1.63 eV, against a bar of 0.50 and 1.60 for predicting no change"}}, "known_limit": "Against 12 measured cases on GaN and SiC, ten of this method's conduction edges were within about 0.8 eV, as often high as low. MgO's was about 3 eV too low, and that of an oxide of Al and Ti 1.5 eV too high. So a change in the barrier for electrons between insulators was no better than predicting none.", "caveats": ["By our own rule, a cell is partly crystallised if its cations' strongest Bragg peak is over half a perfect crystal's. Glassy ones have 0.15 to 0.4 of it, and some lie between.", "The hybrid's gaps of these glasses can miss those of real films by about 2 eV either way. Silica's is 9.9 eV against a measured 8.9 (Afanas'ev and Stesmans, 2000), and MgO's barriers on GaN are 2.3 eV for holes and 0.1 for electrons, against a measured 1.2 and 2.8 (Supardan and colleagues, 2019)."], "against_photoemission": "This very pair wasn't compared. In the check's ZrO₂ on GaN, the insulator's conduction edge over the channel's valence edge is 0.32 eV below one group's measured value, and the barrier for holes is 0.75 eV above one group's measured value. This design may miss by another amount.", "quench_ps": 13.8, "partly_crystallised": false, "strongest_bragg_peak_of_the_cations": 0.191, "barriers_ev": {"electrons": 0.011, "holes": 1.466}, "r2scan_gap_at_one_k_point_ev": 2.254, "largest_force_left_ev_angstrom": 0.112, "structure_from_learned_potential": {"lattice_angstrom": [[9.567, 5.524, 0.0], [-9.567, 5.524, 0.0], [0.0, 0.0, 45.223]], "sites_fractional": [["Ga", 0.9978, 0.4992, 0.6207], ["Ga", 0.1633, 0.839, 0.6227], ["Ga", 0.0009, 0.0042, 0.618], ["Ga", 0.1642, 0.3346, 0.6208], ["Ga", 0.3307, 0.6737, 0.6194], ["Ga", 0.3339, 0.1714, 0.6203], ["Ga", 0.4958, 0.5037, 0.6198], ["Ga", 0.6661, 0.831, 0.6227], ["Ga", 0.4972, 0.0035, 0.6226], ["Ga", 0.6685, 0.336, 0.6186], ["Ga", 0.8271, 0.6631, 0.6229], ["Ga", 0.8312, 0.166, 0.6201], ["N", 0.1622, 0.6711, 0.6068], ["N", 0.3311, 0.0024, 0.6066], ["N", 0.1689, 0.1714, 0.6054], ["N", 0.3296, 0.5043, 0.6058], ["N", 0.5029, 0.8384, 0.6079], ["N", 0.5005, 0.3383, 0.6065], ["N", 0.6646, 0.668, 0.6064], ["N", 0.8291, 0.9983, 0.6067], ["N", 0.6645, 0.1647, 0.606], ["N", 0.8337, 0.5026, 0.6058], ["N", 0.9945, 0.8321, 0.6074], ["N", 0.9973, 0.3311, 0.6059], ["Ga", 0.1656, 0.6674, 0.5636], ["Ga", 0.333, 0.9998, 0.5636], ["Ga", 0.1676, 0.1679, 0.5627], ["Ga", 0.3326, 0.5004, 0.5631], ["Ga", 0.5013, 0.8346, 0.5639], ["Ga", 0.4999, 0.334, 0.5632], ["Ga", 0.6671, 0.6673, 0.5635], ["Ga", 0.832, 0.9994, 0.5632], ["Ga", 0.666, 0.1656, 0.5631], ["Ga", 0.8338, 0.501, 0.5632], ["Ga", 0.9993, 0.8321, 0.5638], ["Ga", 0.9998, 0.3331, 0.5632], ["N", 0.0, 0.5, 0.5488], ["N", 0.1667, 0.8333, 0.5488], ["N", 0.0, 0.0, 0.5488], ["N", 0.1667, 0.3333, 0.5488], ["N", 0.3333, 0.6667, 0.5488], ["N", 0.3333, 0.1667, 0.5488], ["N", 0.5, 0.5, 0.5488], ["N", 0.6667, 0.8333, 0.5488], ["N", 0.5, 0.0, 0.5488], ["N", 0.6667, 0.3333, 0.5488], ["N", 0.8333, 0.6667, 0.5488], ["N", 0.8333, 0.1667, 0.5488], ["Ga", 0.0, 0.5, 0.5056], ["Ga", 0.1667, 0.8333, 0.5056], ["Ga", 0.0, 0.0, 0.5056], ["Ga", 0.1667, 0.3333, 0.5056], ["Ga", 0.3333, 0.6667, 0.5056], ["Ga", 0.3333, 0.1667, 0.5056], ["Ga", 0.5, 0.5, 0.5056], ["Ga", 0.6667, 0.8333, 0.5056], ["Ga", 0.5, 0.0, 0.5056], ["Ga", 0.6667, 0.3333, 0.5056], ["Ga", 0.8333, 0.6667, 0.5056], ["Ga", 0.8333, 0.1667, 0.5056], ["N", 0.1667, 0.6667, 0.4914], ["N", 0.3333, 1.0, 0.4914], ["N", 0.1667, 0.1667, 0.4914], ["N", 0.3333, 0.5, 0.4914], ["N", 0.5, 0.8333, 0.4914], ["N", 0.5, 0.3333, 0.4914], ["N", 0.6667, 0.6667, 0.4914], ["N", 0.8333, 1.0, 0.4914], ["N", 0.6667, 0.1667, 0.4914], ["N", 0.8333, 0.5, 0.4914], ["N", 0.0, 0.8333, 0.4914], ["N", 1.0, 0.3333, 0.4914], ["Ga", 0.1667, 0.6667, 0.4481], ["Ga", 0.3333, 1.0, 0.4481], ["Ga", 0.1667, 0.1667, 0.4481], ["Ga", 0.3333, 0.5, 0.4481], ["Ga", 0.5, 0.8333, 0.4481], ["Ga", 0.5, 0.3333, 0.4481], ["Ga", 0.6667, 0.6667, 0.4481], ["Ga", 0.8333, 1.0, 0.4481], ["Ga", 0.6667, 0.1667, 0.4481], ["Ga", 0.8333, 0.5, 0.4481], ["Ga", 0.0, 0.8333, 0.4481], ["Ga", 1.0, 0.3333, 0.4481], ["N", 0.0, 0.5, 0.434], ["N", 0.1667, 0.8333, 0.434], ["N", 0.0, 0.0, 0.434], ["N", 0.1667, 0.3333, 0.434], ["N", 0.3333, 0.6667, 0.434], ["N", 0.3333, 0.1667, 0.434], ["N", 0.5, 0.5, 0.434], ["N", 0.6667, 0.8333, 0.434], ["N", 0.5, 0.0, 0.434], ["N", 0.6667, 0.3333, 0.434], ["N", 0.8333, 0.6667, 0.434], ["N", 0.8333, 0.1667, 0.434], ["Ga", 0.0, 0.5, 0.3907], ["Ga", 0.1667, 0.8333, 0.3907], ["Ga", 0.0, 0.0, 0.3907], ["Ga", 0.1667, 0.3333, 0.3907], ["Ga", 0.3333, 0.6667, 0.3907], ["Ga", 0.3333, 0.1667, 0.3907], ["Ga", 0.5, 0.5, 0.3907], ["Ga", 0.6667, 0.8333, 0.3907], ["Ga", 0.5, 0.0, 0.3907], ["Ga", 0.6667, 0.3333, 0.3907], ["Ga", 0.8333, 0.6667, 0.3907], ["Ga", 0.8333, 0.1667, 0.3907], ["N", 0.1667, 0.6667, 0.3766], ["N", 0.3333, 1.0, 0.3766], ["N", 0.1667, 0.1667, 0.3766], ["N", 0.3333, 0.5, 0.3766], ["N", 0.5, 0.8333, 0.3766], ["N", 0.5, 0.3333, 0.3766], ["N", 0.6667, 0.6667, 0.3766], ["N", 0.8333, 1.0, 0.3766], ["N", 0.6667, 0.1667, 0.3766], ["N", 0.8333, 0.5, 0.3766], ["N", 0.0, 0.8333, 0.3766], ["N", 1.0, 0.3333, 0.3766], ["H", 0.3333, 1.0, 0.354], ["H", 0.1667, 0.1667, 0.354], ["H", 0.3333, 0.5, 0.354], ["H", 0.5, 0.8333, 0.354], ["H", 0.6667, 0.6667, 0.354], ["H", 0.6667, 0.1667, 0.354], ["H", 0.8333, 0.5, 0.354], ["H", 0.0, 0.8333, 0.354], ["H", 1.0, 0.3333, 0.354], ["Ga", 0.0001, 0.4969, 0.0005], ["Ga", 0.1665, 0.8304, 0.0008], ["Ga", 0.9997, 0.9981, 0.0011], ["Ga", 0.1676, 0.3301, 0.0005], ["Ga", 0.3326, 0.6646, 0.0003], ["Ga", 0.3345, 0.1672, 0.0013], ["Ga", 0.4999, 0.4975, 0.999], ["Ga", 0.6649, 0.8295, 0.001], ["Ga", 0.5009, 0.9964, 0.9995], ["Ga", 0.6697, 0.3348, 0.9985], ["Ga", 0.8335, 0.6666, 0.0002], ["Ga", 0.8323, 0.1628, 0.001], ["N", 0.1642, 0.663, 0.0147], ["N", 0.3356, 0.9991, 0.0142], ["N", 0.168, 0.1658, 0.0153], ["N", 0.3337, 0.4982, 0.014], ["N", 0.4998, 0.8319, 0.0147], ["N", 0.5033, 0.3332, 0.014], ["N", 0.6659, 0.6636, 0.0144], ["N", 0.8314, 0.9968, 0.0148], ["N", 0.6662, 0.1663, 0.0135], ["N", 0.834, 0.4993, 0.0139], ["N", 0.9995, 0.83, 0.0148], ["N", 0.9999, 0.3301, 0.0143], ["Ga", 0.1663, 0.6662, 0.0574], ["Ga", 0.3339, 0.9999, 0.0572], ["Ga", 0.1669, 0.1667, 0.0577], ["Ga", 0.3338, 0.4999, 0.057], ["Ga", 0.5, 0.8335, 0.0574], ["Ga", 0.501, 0.3338, 0.057], ["Ga", 0.6665, 0.666, 0.0572], ["Ga", 0.8331, 0.9995, 0.0576], ["Ga", 0.6663, 0.1668, 0.0569], ["Ga", 0.8333, 0.4998, 0.057], ["Ga", 0.9999, 0.8327, 0.0575], ["Ga", 0.0003, 0.3331, 0.0573], ["N", 0.0, 0.5, 0.0716], ["N", 0.1667, 0.8333, 0.0716], ["N", 0.0, 0.0, 0.0716], ["N", 0.1667, 0.3333, 0.0716], ["N", 0.3333, 0.6667, 0.0716], ["N", 0.3333, 0.1667, 0.0716], ["N", 0.5, 0.5, 0.0716], ["N", 0.6667, 0.8333, 0.0716], ["N", 0.5, 0.0, 0.0716], ["N", 0.6667, 0.3333, 0.0716], ["N", 0.8333, 0.6667, 0.0716], ["N", 0.8333, 0.1667, 0.0716], ["Ga", 0.0, 0.5, 0.1149], ["Ga", 0.1667, 0.8333, 0.1149], ["Ga", 0.0, 0.0, 0.1149], ["Ga", 0.1667, 0.3333, 0.1149], ["Ga", 0.3333, 0.6667, 0.1149], ["Ga", 0.3333, 0.1667, 0.1149], ["Ga", 0.5, 0.5, 0.1149], ["Ga", 0.6667, 0.8333, 0.1149], ["Ga", 0.5, 0.0, 0.1149], ["Ga", 0.6667, 0.3333, 0.1149], ["Ga", 0.8333, 0.6667, 0.1149], ["Ga", 0.8333, 0.1667, 0.1149], ["N", 0.1667, 0.6667, 0.129], ["N", 0.3333, 1.0, 0.129], ["N", 0.1667, 0.1667, 0.129], ["N", 0.3333, 0.5, 0.129], ["N", 0.5, 0.8333, 0.129], ["N", 0.5, 0.3333, 0.129], ["N", 0.6667, 0.6667, 0.129], ["N", 0.8333, 1.0, 0.129], ["N", 0.6667, 0.1667, 0.129], ["N", 0.8333, 0.5, 0.129], ["N", 0.0, 0.8333, 0.129], ["N", 1.0, 0.3333, 0.129], ["Ga", 0.1667, 0.6667, 0.1723], ["Ga", 0.3333, 1.0, 0.1723], ["Ga", 0.1667, 0.1667, 0.1723], ["Ga", 0.3333, 0.5, 0.1723], ["Ga", 0.5, 0.8333, 0.1723], ["Ga", 0.5, 0.3333, 0.1723], ["Ga", 0.6667, 0.6667, 0.1723], ["Ga", 0.8333, 1.0, 0.1723], ["Ga", 0.6667, 0.1667, 0.1723], ["Ga", 0.8333, 0.5, 0.1723], ["Ga", 0.0, 0.8333, 0.1723], ["Ga", 1.0, 0.3333, 0.1723], ["N", 0.0, 0.5, 0.1864], ["N", 0.1667, 0.8333, 0.1864], ["N", 0.0, 0.0, 0.1864], ["N", 0.1667, 0.3333, 0.1864], ["N", 0.3333, 0.6667, 0.1864], ["N", 0.3333, 0.1667, 0.1864], ["N", 0.5, 0.5, 0.1864], ["N", 0.6667, 0.8333, 0.1864], ["N", 0.5, 0.0, 0.1864], ["N", 0.6667, 0.3333, 0.1864], ["N", 0.8333, 0.6667, 0.1864], ["N", 0.8333, 0.1667, 0.1864], ["Ga", 0.0, 0.5, 0.2297], ["Ga", 0.1667, 0.8333, 0.2297], ["Ga", 0.0, 0.0, 0.2297], ["Ga", 0.1667, 0.3333, 0.2297], ["Ga", 0.3333, 0.6667, 0.2297], ["Ga", 0.3333, 0.1667, 0.2297], ["Ga", 0.5, 0.5, 0.2297], ["Ga", 0.6667, 0.8333, 0.2297], ["Ga", 0.5, 0.0, 0.2297], ["Ga", 0.6667, 0.3333, 0.2297], ["Ga", 0.8333, 0.6667, 0.2297], ["Ga", 0.8333, 0.1667, 0.2297], ["N", 0.1667, 0.6667, 0.2439], ["N", 0.3333, 1.0, 0.2439], ["N", 0.1667, 0.1667, 0.2439], ["N", 0.3333, 0.5, 0.2439], ["N", 0.5, 0.8333, 0.2439], ["N", 0.5, 0.3333, 0.2439], ["N", 0.6667, 0.6667, 0.2439], ["N", 0.8333, 1.0, 0.2439], ["N", 0.6667, 0.1667, 0.2439], ["N", 0.8333, 0.5, 0.2439], ["N", 0.0, 0.8333, 0.2439], ["N", 1.0, 0.3333, 0.2439], ["H", 0.3333, 1.0, 0.2664], ["H", 0.1667, 0.1667, 0.2664], ["H", 0.3333, 0.5, 0.2664], ["H", 0.5, 0.8333, 0.2664], ["H", 0.6667, 0.6667, 0.2664], ["H", 0.6667, 0.1667, 0.2664], ["H", 0.8333, 0.5, 0.2664], ["H", 0.0, 0.8333, 0.2664], ["H", 1.0, 0.3333, 0.2664], ["O", 0.9757, 0.4679, 0.9596], ["Zr", 0.7132, 0.4302, 0.7349], ["Zr", 0.9643, 0.3014, 0.8072], ["O", 0.1608, 0.3284, 0.9596], ["Zr", 0.5639, 0.9486, 0.8134], ["O", 0.4811, 0.5356, 0.6599], ["Sn", 0.1635, 0.0054, 0.9395], ["O", 0.1508, 0.1891, 0.7179], ["O", 0.017, 0.0488, 0.6577], ["O", 0.3302, 0.3554, 0.8759], ["O", 0.7231, 0.5356, 0.82], ["O", 0.3155, 0.0298, 0.7085], ["O", 0.0199, 0.8831, 0.9091], ["Sn", 0.8349, 0.3281, 0.682], ["Zr", 0.9633, 0.0138, 0.8883], ["O", 0.2097, 0.09, 0.8133], ["O", 0.6683, 0.3066, 0.6585], ["O", 0.1474, 0.1516, 0.9123], ["Sn", 0.8478, 0.514, 0.933], ["O", 0.9307, 0.8583, 0.8548], ["O", 0.028, 0.6445, 0.9085], ["Zr", 0.0757, 0.5451, 0.7459], ["O", 0.5552, 0.8023, 0.8407], ["Sn", 0.4476, 0.6914, 0.8779], ["O", 0.9663, 0.9051, 0.7049], ["O", 0.2869, 0.6418, 0.7627], ["O", 0.6707, 0.2373, 0.7134], ["O", 0.7946, 0.6266, 0.6622], ["O", 0.3287, 0.0028, 0.9181], ["Zr", 0.6921, 0.9827, 0.9288], ["O", 0.597, 0.3447, 0.7699], ["O", 0.0218, 0.3344, 0.7586], ["Zr", 0.6038, 0.3008, 0.8115], ["O", 0.0609, 0.8113, 0.8046], ["O", 0.514, 0.9983, 0.9577], ["O", 0.016, 0.9685, 0.7634], ["O", 0.3231, 0.6927, 0.6605], ["O", 0.3392, 0.1876, 0.6616], ["O", 0.7942, 0.808, 0.8001], ["Sn", 0.776, 0.2307, 0.8727], ["O", 0.1191, 0.7567, 0.7282], ["O", 0.1662, 0.868, 0.6632], ["Sn", 0.9881, 0.3063, 0.9365], ["O", 0.7606, 0.6463, 0.7267], ["O", 0.4602, 0.5902, 0.7948], ["O", 0.6945, 0.8265, 0.6651], ["O", 0.3217, 0.6876, 0.9613], ["O", 0.8312, 0.1518, 0.9597], ["O", 0.4744, 0.0817, 0.8124], ["Zr", 0.2716, 0.8133, 0.6935], ["O", 0.4604, 0.5746, 0.9112], ["Zr", 0.0943, 0.5222, 0.8803], ["Zr", 0.2868, 0.5919, 0.8072], ["Zr", 0.3058, 0.5267, 0.6823], ["O", 0.8267, 0.1543, 0.6627], ["Zr", 0.6291, 0.6587, 0.8188], ["O", 0.2288, 0.919, 0.8616], ["O", 0.47, 0.309, 0.9118], ["O", 0.6772, 0.3371, 0.9568], ["O", 0.9368, 0.1141, 0.7924], ["O", 0.8138, 0.6491, 0.959], ["O", 0.1793, 0.8454, 0.9604], ["O", 0.1827, 0.36, 0.6609], ["Sn", 0.4718, 0.7533, 0.7433], ["O", 0.2712, 0.6966, 0.8954], ["O", 0.6576, 0.3179, 0.8603], ["O", 0.1821, 0.3668, 0.8118], ["Zr", 0.1689, 0.0617, 0.6888], ["Sn", 0.6441, 0.6089, 0.6883], ["O", 0.9081, 0.5911, 0.7631], ["Zr", 0.9621, 0.7911, 0.7396], ["Sn", 0.0412, 0.7796, 0.8755], ["Zr", 0.4978, 0.174, 0.6872], ["O", 0.2027, 0.5882, 0.7098], ["O", 0.7187, 0.5513, 0.9062], ["Sn", 0.2461, 0.2625, 0.8374], ["O", 0.4967, 0.4962, 0.9585], ["O", 0.9695, 0.3476, 0.8526], ["Sn", 0.8501, 0.9963, 0.6834], ["O", 0.0057, 0.9964, 0.9617], ["O", 0.6385, 0.1326, 0.9066], ["O", 0.3424, 0.8098, 0.8132], ["O", 0.4576, 0.3405, 0.8309], ["O", 0.6584, 0.8209, 0.9602], ["O", 0.8338, 0.062, 0.7225], ["O", 0.5141, 0.8537, 0.9079], ["Zr", 0.9812, 0.9632, 0.8115], ["O", 0.8875, 0.3798, 0.9061], ["O", 0.9916, 0.477, 0.6604], ["Zr", 0.3101, 0.3606, 0.9234], ["Zr", 0.3259, 0.8161, 0.9321], ["O", 0.5705, 0.4051, 0.7041], ["Sn", 0.0021, 0.1416, 0.7481], ["Zr", 0.9229, 0.5883, 0.8085], ["O", 0.4902, 0.6267, 0.7141], ["Zr", 0.5518, 0.4213, 0.874], ["O", 0.7298, 0.1111, 0.8356], ["O", 0.9045, 0.4508, 0.7184], ["O", 0.0755, 0.5304, 0.7972], ["O", 0.5884, 0.883, 0.775], ["O", 0.3359, 0.1729, 0.9603], ["O", 0.7617, 0.8596, 0.9086], ["Sn", 0.2635, 0.9388, 0.819], ["O", 0.0409, 0.1221, 0.8488], ["O", 0.2746, 0.5681, 0.8524], ["O", 0.5797, 0.6103, 0.8618], ["O", 0.0075, 0.6149, 0.8507], ["Sn", 0.6545, 0.6633, 0.9339], ["O", 0.1481, 0.408, 0.9081], ["O", 0.8724, 0.132, 0.9025], ["Zr", 0.5107, 0.1705, 0.9319], ["O", 0.8136, 0.3615, 0.8047], ["O", 0.4433, 0.874, 0.7169], ["O", 0.4743, 0.0114, 0.6629]]}, "structure_after_r2scan": {"lattice_angstrom": [[9.567, 5.524, 0.0], [-9.567, 5.524, 0.0], [0.0, 0.0, 45.223]], "sites_fractional": [["Ga", 0.9974, 0.4984, 0.6203], ["Ga", 0.1634, 0.8378, 0.6223], ["Ga", 0.0013, 0.0039, 0.6176], ["Ga", 0.1647, 0.3345, 0.6205], ["Ga", 0.3311, 0.673, 0.6192], ["Ga", 0.3341, 0.1706, 0.6201], ["Ga", 0.4965, 0.5037, 0.6196], ["Ga", 0.667, 0.8311, 0.6224], ["Ga", 0.4971, 0.0025, 0.6222], ["Ga", 0.6685, 0.3353, 0.6185], ["Ga", 0.8268, 0.6623, 0.6224], ["Ga", 0.8317, 0.1657, 0.6198], ["N", 0.1626, 0.6704, 0.6068], ["N", 0.3313, 0.0018, 0.6064], ["N", 0.1695, 0.1714, 0.6054], ["N", 0.3303, 0.5044, 0.6057], ["N", 0.5033, 0.8378, 0.6078], ["N", 0.5007, 0.3378, 0.6066], ["N", 0.6647, 0.668, 0.6063], ["N", 0.8298, 0.9985, 0.6065], ["N", 0.6649, 0.1642, 0.6059], ["N", 0.8334, 0.502, 0.6056], ["N", 0.9947, 0.8316, 0.6073], ["N", 0.9976, 0.3308, 0.6058], ["Ga", 0.1656, 0.6674, 0.5635], ["Ga", 0.333, 0.9999, 0.5635], ["Ga", 0.1679, 0.1682, 0.5626], ["Ga", 0.3328, 0.5005, 0.5629], ["Ga", 0.5014, 0.8347, 0.5638], ["Ga", 0.5, 0.334, 0.5631], ["Ga", 0.6671, 0.6673, 0.5634], ["Ga", 0.832, 0.9995, 0.5631], ["Ga", 0.6661, 0.1656, 0.5631], ["Ga", 0.8337, 0.5009, 0.563], ["Ga", 0.9992, 0.8319, 0.5637], ["Ga", 0.9999, 0.333, 0.563], ["N", 0.0, 0.5, 0.5488], ["N", 0.1667, 0.8333, 0.5488], ["N", 0.0, 0.0, 0.5488], ["N", 0.1667, 0.3333, 0.5488], ["N", 0.3333, 0.6667, 0.5488], ["N", 0.3333, 0.1667, 0.5488], ["N", 0.5, 0.5, 0.5488], ["N", 0.6667, 0.8333, 0.5488], ["N", 0.5, 0.0, 0.5488], ["N", 0.6667, 0.3333, 0.5488], ["N", 0.8333, 0.6667, 0.5488], ["N", 0.8333, 0.1667, 0.5488], ["Ga", 0.0, 0.5, 0.5056], ["Ga", 0.1667, 0.8333, 0.5056], ["Ga", 0.0, 0.0, 0.5056], ["Ga", 0.1667, 0.3333, 0.5056], ["Ga", 0.3333, 0.6667, 0.5056], ["Ga", 0.3333, 0.1667, 0.5056], ["Ga", 0.5, 0.5, 0.5056], ["Ga", 0.6667, 0.8333, 0.5056], ["Ga", 0.5, 0.0, 0.5056], ["Ga", 0.6667, 0.3333, 0.5056], ["Ga", 0.8333, 0.6667, 0.5056], ["Ga", 0.8333, 0.1667, 0.5056], ["N", 0.1667, 0.6667, 0.4914], ["N", 0.3333, 1.0, 0.4914], ["N", 0.1667, 0.1667, 0.4914], ["N", 0.3333, 0.5, 0.4914], ["N", 0.5, 0.8333, 0.4914], ["N", 0.5, 0.3333, 0.4914], ["N", 0.6667, 0.6667, 0.4914], ["N", 0.8333, 1.0, 0.4914], ["N", 0.6667, 0.1667, 0.4914], ["N", 0.8333, 0.5, 0.4914], ["N", 0.0, 0.8333, 0.4914], ["N", 1.0, 0.3333, 0.4914], ["Ga", 0.1667, 0.6667, 0.4481], ["Ga", 0.3333, 1.0, 0.4481], ["Ga", 0.1667, 0.1667, 0.4481], ["Ga", 0.3333, 0.5, 0.4481], ["Ga", 0.5, 0.8333, 0.4481], ["Ga", 0.5, 0.3333, 0.4481], ["Ga", 0.6667, 0.6667, 0.4481], ["Ga", 0.8333, 1.0, 0.4481], ["Ga", 0.6667, 0.1667, 0.4481], ["Ga", 0.8333, 0.5, 0.4481], ["Ga", 0.0, 0.8333, 0.4481], ["Ga", 1.0, 0.3333, 0.4481], ["N", 0.0, 0.5, 0.434], ["N", 0.1667, 0.8333, 0.434], ["N", 0.0, 0.0, 0.434], ["N", 0.1667, 0.3333, 0.434], ["N", 0.3333, 0.6667, 0.434], ["N", 0.3333, 0.1667, 0.434], ["N", 0.5, 0.5, 0.434], ["N", 0.6667, 0.8333, 0.434], ["N", 0.5, 0.0, 0.434], ["N", 0.6667, 0.3333, 0.434], ["N", 0.8333, 0.6667, 0.434], ["N", 0.8333, 0.1667, 0.434], ["Ga", 0.0, 0.5, 0.3907], ["Ga", 0.1667, 0.8333, 0.3907], ["Ga", 0.0, 0.0, 0.3907], ["Ga", 0.1667, 0.3333, 0.3907], ["Ga", 0.3333, 0.6667, 0.3907], ["Ga", 0.3333, 0.1667, 0.3907], ["Ga", 0.5, 0.5, 0.3907], ["Ga", 0.6667, 0.8333, 0.3907], ["Ga", 0.5, 0.0, 0.3907], ["Ga", 0.6667, 0.3333, 0.3907], ["Ga", 0.8333, 0.6667, 0.3907], ["Ga", 0.8333, 0.1667, 0.3907], ["N", 0.1667, 0.6667, 0.3766], ["N", 0.3333, 1.0, 0.3766], ["N", 0.1667, 0.1667, 0.3766], ["N", 0.3333, 0.5, 0.3766], ["N", 0.5, 0.8333, 0.3766], ["N", 0.5, 0.3333, 0.3766], ["N", 0.6667, 0.6667, 0.3766], ["N", 0.8333, 1.0, 0.3766], ["N", 0.6667, 0.1667, 0.3766], ["N", 0.8333, 0.5, 0.3766], ["N", 0.0, 0.8333, 0.3766], ["N", 1.0, 0.3333, 0.3766], ["H", 0.3333, 1.0, 0.354], ["H", 0.1667, 0.1667, 0.354], ["H", 0.3333, 0.5, 0.354], ["H", 0.5, 0.8333, 0.354], ["H", 0.6667, 0.6667, 0.354], ["H", 0.6667, 0.1667, 0.354], ["H", 0.8333, 0.5, 0.354], ["H", 0.0, 0.8333, 0.354], ["H", 1.0, 0.3333, 0.354], ["Ga", 0.0019, 0.4972, 0.0005], ["Ga", 0.1681, 0.8307, 0.0006], ["Ga", 0.0015, 0.9987, 0.0007], ["Ga", 0.1699, 0.3309, 0.0004], ["Ga", 0.334, 0.6653, 0.0001], ["Ga", 0.3364, 0.1678, 0.0011], ["Ga", 0.5013, 0.4981, 0.9987], ["Ga", 0.6665, 0.8299, 0.0008], ["Ga", 0.5031, 0.997, 0.9993], ["Ga", 0.6716, 0.3356, 0.9984], ["Ga", 0.8352, 0.667, 0.0002], ["Ga", 0.8343, 0.1634, 0.0007], ["N", 0.1659, 0.6635, 0.0145], ["N", 0.3375, 0.9995, 0.0139], ["N", 0.1697, 0.1662, 0.015], ["N", 0.3355, 0.4991, 0.0138], ["N", 0.5014, 0.8324, 0.0145], ["N", 0.5051, 0.334, 0.0137], ["N", 0.6674, 0.6641, 0.014], ["N", 0.8332, 0.9973, 0.0144], ["N", 0.6682, 0.167, 0.0132], ["N", 0.8358, 0.4998, 0.0137], ["N", 0.0013, 0.8306, 0.0146], ["N", 0.0017, 0.3304, 0.014], ["Ga", 0.1665, 0.6663, 0.0574], ["Ga", 0.3342, 0.0, 0.0572], ["Ga", 0.1671, 0.1668, 0.0577], ["Ga", 0.3339, 0.5, 0.0571], ["Ga", 0.5001, 0.8335, 0.0574], ["Ga", 0.5011, 0.3339, 0.057], ["Ga", 0.6665, 0.6661, 0.0572], ["Ga", 0.8333, 0.9996, 0.0575], ["Ga", 0.6664, 0.1669, 0.0569], ["Ga", 0.8334, 0.4999, 0.0571], ["Ga", 0.0001, 0.8328, 0.0575], ["Ga", 0.0004, 0.333, 0.0574], ["N", 0.0, 0.5, 0.0716], ["N", 0.1667, 0.8333, 0.0716], ["N", 0.0, 0.0, 0.0716], ["N", 0.1667, 0.3333, 0.0716], ["N", 0.3333, 0.6667, 0.0716], ["N", 0.3333, 0.1667, 0.0716], ["N", 0.5, 0.5, 0.0716], ["N", 0.6667, 0.8333, 0.0716], ["N", 0.5, 0.0, 0.0716], ["N", 0.6667, 0.3333, 0.0716], ["N", 0.8333, 0.6667, 0.0716], ["N", 0.8333, 0.1667, 0.0716], ["Ga", 0.0, 0.5, 0.1149], ["Ga", 0.1667, 0.8333, 0.1149], ["Ga", 0.0, 0.0, 0.1149], ["Ga", 0.1667, 0.3333, 0.1149], ["Ga", 0.3333, 0.6667, 0.1149], ["Ga", 0.3333, 0.1667, 0.1149], ["Ga", 0.5, 0.5, 0.1149], ["Ga", 0.6667, 0.8333, 0.1149], ["Ga", 0.5, 0.0, 0.1149], ["Ga", 0.6667, 0.3333, 0.1149], ["Ga", 0.8333, 0.6667, 0.1149], ["Ga", 0.8333, 0.1667, 0.1149], ["N", 0.1667, 0.6667, 0.129], ["N", 0.3333, 1.0, 0.129], ["N", 0.1667, 0.1667, 0.129], ["N", 0.3333, 0.5, 0.129], ["N", 0.5, 0.8333, 0.129], ["N", 0.5, 0.3333, 0.129], ["N", 0.6667, 0.6667, 0.129], ["N", 0.8333, 1.0, 0.129], ["N", 0.6667, 0.1667, 0.129], ["N", 0.8333, 0.5, 0.129], ["N", 0.0, 0.8333, 0.129], ["N", 1.0, 0.3333, 0.129], ["Ga", 0.1667, 0.6667, 0.1723], ["Ga", 0.3333, 1.0, 0.1723], ["Ga", 0.1667, 0.1667, 0.1723], ["Ga", 0.3333, 0.5, 0.1723], ["Ga", 0.5, 0.8333, 0.1723], ["Ga", 0.5, 0.3333, 0.1723], ["Ga", 0.6667, 0.6667, 0.1723], ["Ga", 0.8333, 1.0, 0.1723], ["Ga", 0.6667, 0.1667, 0.1723], ["Ga", 0.8333, 0.5, 0.1723], ["Ga", 0.0, 0.8333, 0.1723], ["Ga", 1.0, 0.3333, 0.1723], ["N", 0.0, 0.5, 0.1864], ["N", 0.1667, 0.8333, 0.1864], ["N", 0.0, 0.0, 0.1864], ["N", 0.1667, 0.3333, 0.1864], ["N", 0.3333, 0.6667, 0.1864], ["N", 0.3333, 0.1667, 0.1864], ["N", 0.5, 0.5, 0.1864], ["N", 0.6667, 0.8333, 0.1864], ["N", 0.5, 0.0, 0.1864], ["N", 0.6667, 0.3333, 0.1864], ["N", 0.8333, 0.6667, 0.1864], ["N", 0.8333, 0.1667, 0.1864], ["Ga", 0.0, 0.5, 0.2297], ["Ga", 0.1667, 0.8333, 0.2297], ["Ga", 0.0, 0.0, 0.2297], ["Ga", 0.1667, 0.3333, 0.2297], ["Ga", 0.3333, 0.6667, 0.2297], ["Ga", 0.3333, 0.1667, 0.2297], ["Ga", 0.5, 0.5, 0.2297], ["Ga", 0.6667, 0.8333, 0.2297], ["Ga", 0.5, 0.0, 0.2297], ["Ga", 0.6667, 0.3333, 0.2297], ["Ga", 0.8333, 0.6667, 0.2297], ["Ga", 0.8333, 0.1667, 0.2297], ["N", 0.1667, 0.6667, 0.2439], ["N", 0.3333, 1.0, 0.2439], ["N", 0.1667, 0.1667, 0.2439], ["N", 0.3333, 0.5, 0.2439], ["N", 0.5, 0.8333, 0.2439], ["N", 0.5, 0.3333, 0.2439], ["N", 0.6667, 0.6667, 0.2439], ["N", 0.8333, 1.0, 0.2439], ["N", 0.6667, 0.1667, 0.2439], ["N", 0.8333, 0.5, 0.2439], ["N", 0.0, 0.8333, 0.2439], ["N", 1.0, 0.3333, 0.2439], ["H", 0.3333, 1.0, 0.2664], ["H", 0.1667, 0.1667, 0.2664], ["H", 0.3333, 0.5, 0.2664], ["H", 0.5, 0.8333, 0.2664], ["H", 0.6667, 0.6667, 0.2664], ["H", 0.6667, 0.1667, 0.2664], ["H", 0.8333, 0.5, 0.2664], ["H", 0.0, 0.8333, 0.2664], ["H", 1.0, 0.3333, 0.2664], ["O", 0.9806, 0.4694, 0.9593], ["Zr", 0.7155, 0.426, 0.7352], ["Zr", 0.9661, 0.2979, 0.8075], ["O", 0.165, 0.3287, 0.9593], ["Zr", 0.5726, 0.952, 0.813], ["O", 0.4823, 0.5329, 0.6599], ["Sn", 0.1682, 0.0049, 0.9395], ["O", 0.1494, 0.1864, 0.7168], ["O", 0.0188, 0.046, 0.6574], ["O", 0.335, 0.3548, 0.8756], ["O", 0.7271, 0.5355, 0.8189], ["O", 0.3163, 0.027, 0.7084], ["O", 0.028, 0.8852, 0.9083], ["Sn", 0.8345, 0.3239, 0.6819], ["Zr", 0.9695, 0.0151, 0.8879], ["O", 0.2157, 0.0895, 0.8127], ["O", 0.6679, 0.3031, 0.6583], ["O", 0.1539, 0.1518, 0.9119], ["Sn", 0.8524, 0.5147, 0.933], ["O", 0.9348, 0.8575, 0.8541], ["O", 0.0312, 0.6438, 0.9079], ["Zr", 0.078, 0.5436, 0.7455], ["O", 0.5661, 0.8076, 0.8405], ["Sn", 0.455, 0.6931, 0.8774], ["O", 0.9661, 0.8996, 0.7046], ["O", 0.2902, 0.6424, 0.7625], ["O", 0.6718, 0.2336, 0.7132], ["O", 0.7928, 0.6243, 0.6617], ["O", 0.3338, 0.0025, 0.9178], ["Zr", 0.6977, 0.9835, 0.9285], ["O", 0.5974, 0.3389, 0.7698], ["O", 0.0261, 0.3323, 0.7587], ["Zr", 0.6093, 0.3009, 0.8115], ["O", 0.0687, 0.8115, 0.803], ["O", 0.5189, 0.998, 0.9572], ["O", 0.024, 0.9719, 0.7628], ["O", 0.324, 0.6904, 0.6604], ["O", 0.339, 0.1831, 0.6614], ["O", 0.8038, 0.8049, 0.7981], ["Sn", 0.7822, 0.2329, 0.8726], ["O", 0.1187, 0.7537, 0.7274], ["O", 0.1673, 0.8651, 0.663], ["Sn", 0.9938, 0.3092, 0.9366], ["O", 0.7635, 0.6413, 0.7262], ["O", 0.4664, 0.594, 0.7942], ["O", 0.6969, 0.8278, 0.6646], ["O", 0.3263, 0.6854, 0.9607], ["O", 0.8363, 0.1538, 0.9591], ["O", 0.4805, 0.0815, 0.8121], ["Zr", 0.2732, 0.8106, 0.6932], ["O", 0.4688, 0.5739, 0.91], ["Zr", 0.1012, 0.5241, 0.8803], ["Zr", 0.2894, 0.5894, 0.8067], ["Zr", 0.3084, 0.5256, 0.6824], ["O", 0.8305, 0.1533, 0.6625], ["Zr", 0.6368, 0.6616, 0.8177], ["O", 0.2333, 0.9171, 0.8606], ["O", 0.4752, 0.3081, 0.9114], ["O", 0.6812, 0.3378, 0.9564], ["O", 0.937, 0.1108, 0.792], ["O", 0.818, 0.6498, 0.9587], ["O", 0.1829, 0.8441, 0.96], ["O", 0.1841, 0.3619, 0.6605], ["Sn", 0.476, 0.7533, 0.7435], ["O", 0.2786, 0.6986, 0.895], ["O", 0.6656, 0.3217, 0.86], ["O", 0.1867, 0.3653, 0.8115], ["Zr", 0.169, 0.057, 0.6885], ["Sn", 0.6446, 0.6036, 0.6885], ["O", 0.911, 0.5889, 0.7628], ["Zr", 0.9637, 0.7887, 0.7399], ["Sn", 0.0461, 0.78, 0.875], ["Zr", 0.4979, 0.1702, 0.6871], ["O", 0.2034, 0.5857, 0.7097], ["O", 0.7244, 0.5527, 0.9059], ["Sn", 0.2516, 0.2615, 0.8373], ["O", 0.5009, 0.4973, 0.958], ["O", 0.9756, 0.3501, 0.8525], ["Sn", 0.8528, 0.9944, 0.6833], ["O", 0.0098, 0.9961, 0.9613], ["O", 0.6421, 0.1326, 0.9059], ["O", 0.3509, 0.8105, 0.8129], ["O", 0.4624, 0.3395, 0.8309], ["O", 0.6617, 0.8213, 0.9598], ["O", 0.8365, 0.0603, 0.7222], ["O", 0.5207, 0.8544, 0.9073], ["Zr", 0.9877, 0.9633, 0.8107], ["O", 0.8932, 0.3809, 0.906], ["O", 0.9863, 0.4752, 0.66], ["Zr", 0.3148, 0.3599, 0.9234], ["Zr", 0.3322, 0.8168, 0.9322], ["O", 0.5723, 0.4013, 0.7044], ["Sn", 0.0051, 0.1413, 0.7478], ["Zr", 0.9277, 0.5874, 0.8081], ["O", 0.4942, 0.6273, 0.7142], ["Zr", 0.5572, 0.423, 0.8741], ["O", 0.7416, 0.1185, 0.8345], ["O", 0.9065, 0.4445, 0.7184], ["O", 0.0794, 0.5287, 0.7966], ["O", 0.5957, 0.8838, 0.7746], ["O", 0.3405, 0.1738, 0.9599], ["O", 0.7678, 0.8598, 0.9085], ["Sn", 0.2699, 0.9381, 0.8182], ["O", 0.0463, 0.1219, 0.8482], ["O", 0.2815, 0.5696, 0.8521], ["O", 0.5838, 0.61, 0.8605], ["O", 0.0134, 0.6159, 0.8502], ["Sn", 0.6601, 0.6644, 0.9338], ["O", 0.1525, 0.4073, 0.9077], ["O", 0.8763, 0.1318, 0.9014], ["Zr", 0.5151, 0.1706, 0.9319], ["O", 0.8192, 0.3624, 0.8041], ["O", 0.4453, 0.871, 0.7166], ["O", 0.4735, 0.0083, 0.6627]]}, "definitions": "The barrier for holes is the channel's valence edge less the insulator's, and that for electrons is the insulator's conduction edge less the channel's. By our own rule, the glass's valence edge passes over one filled level for every 20 anions, which in oxides usually puts it 0.2 to 0.7 eV under the highest, and with nitrogen can put it further. Its conduction edge passes over up to as many empty levels that are spread over fewer than ten atoms.", "run_times": ["r²SCAN and HSE06 on the channel's crystal (4 atoms): 11 s on 16 vCPUs (Intel Xeon).", "melt, quench and vibrations of the glass with PET-MAD, 6 runs (105 atoms): 2,635 to 2,782 s each on 4 vCPUs (AMD EPYC).", "r²SCAN relaxation of the glass in the DFT code, 6 runs (105 atoms): 156 to 496 s each on 16 vCPUs (AMD EPYC, Intel Xeon).", "levels of the glass in the DFT code, once with HSE06 and twice with dielectric-dependent PBE0, 6 runs (105 atoms): 268 to 823 s each on 16 vCPUs (AMD EPYC, Intel Xeon).", "melt and quench of the insulator on the channel with PET-MAD, 10 runs (282 atoms): 1,412 to 3,982 s each on 16 vCPUs (AMD EPYC).", "r²SCAN relaxation of the stack in the DFT code, 10 runs (372 atoms): 296 to 666 s each on 16 vCPUs (AMD EPYC, Intel Xeon)."]}